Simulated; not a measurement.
{"property": "XPS core-level shifts at a defect", "host": "4H-SiC", "formula": "SiC", "space_group": "P6_3mc", "defect": "Ga on a site of Si next to an interstitial C", "symbol": "Ga_Si–C_i(+1)", "charge": 1, "series": ["Core-level shifts of Ga in 4H-SiC", "Core-level shifts of the host's atoms around a guest on a site of Si next to an interstitial C in 4H-SiC"], "method": "Every value is calculated by DFT, and not measured, in the plane-wave PAW program VASP 6.6.1. The cell has 160 sites, on a lattice from r²SCAN in our DFT code, with one mean-value k-point, a cutoff of 410 eV, a finer grid for the density than usual and the PAW files C, Ga_d_GW and Si_GW. The start is the lowest state of this charge in an earlier search of many sites, shapes and spins, in r²SCAN and HSE06. Its relaxation is in the meta-GGA r²SCAN, as a closed shell. That state's bonds, charges and core levels are used to choose at most three atoms, within 5.5 Å of the defect. On that structure, r²SCAN, the screened hybrid HSE06 and the GGA PBEsol give each one's binding energy as the difference of two total energies (ΔSCF), without and with a whole core hole. Its electron leaves the cell, the valence electrons relax, and the atoms and the other core electrons are held. The hole has no spin, and there is no spin–orbit coupling. Such an energy holds a constant of the PAW file, so only its shift is given, from a reference in the same supercell. Our own code aligns each cell with the perfect one by its far atoms' core levels, and takes out the potential of a charged defect's images, as Kumagai and Oba's point charges (Phys. Rev. B 89, 195205) in the crystal's calculated static permittivity. Bader charges are from critic2, with the smooth valence density summed in the whole density's basins, so they can differ from all-electron ones. The warm-ups start from neutral atoms' density, which in a charged cell draws a harmless warning from VASP's mixer (BRMIX).", "definitions": "A positive shift is to a higher binding energy. It's that between two peaks of one sample, with one Fermi level, in the limit of few defects. A defect that moves the Fermi level also moves all the peaks together, which isn't counted. A charged defect's own potential is counted, with no screening by free carriers or by a nearby defect of the other sign. The initial-state part is from the Kohn–Sham core level in the ground state, and the screening part is the rest, which is negative where the electrons screen the hole better than at the reference. The final state is the one that an SCF with a closed shell reached, and there are no satellites, widths or intensities. Few atoms lie beside a dilute defect, so a shift doesn't show that its peak could be seen. A small v is a vacancy.", "lab_check": "This method missed its lab check, whose mark was a mean miss of 25%. On 36 shifts of a host's atom with one or two known bonds changed, r²SCAN's mean miss was 0.63 eV, or 56% of the measured shifts' mean size (59% in HSE06 and 52% in PBEsol). Of the 34 that were measured at 0.3 eV or more, it gave 33 the right sign and 1 almost no shift, but it gave the smaller shift of Si–H in silicon the wrong sign. All are lines of O, C, Si, Ge or As, so no metal's line was checked, and none was measured at a lone defect in a bulk crystal. They are of the same bond at a surface, at an interface or in a film, where its strain, screening and charge differ. Our shift was too large in 13 of the 14 where our defect was charged (mostly O–H), and too small in 15 of the 22 where it was neutral. On 6 shifts between two forms of a guest, mostly in heavily doped or implanted samples, r²SCAN's mean miss was 2.55 eV (89%), with every sign right. Most of that miss is from two shifts in SiO₂ between forms of opposite charge, which it made about 2.5 times too large.", "known_error": "In our tests in r²SCAN, a cell about twice as large moved 35 shifts at 16 charged defects by a mean 0.02 eV (1.5% of their mean size) and at most 0.08, and 12 shifts at 6 neutral ones by a mean 0.04 eV (6%) and at most 0.15, at a deep defect in silicon. A cutoff of 600 eV with harder PAW files for the light elements moved 20 shifts by a mean 0.01 eV (0.7%). Like atoms' core levels in the perfect cells differ by up to 0.04 eV, and mostly by under 0.01, so a shift of under 0.1 eV means little. Searching 61 defects again, with three times the random moves, found a lower state at 7 of their 183 stable charges (4%).", "notes": ["In our tests on a few gas molecules, the frozen core of this PAW file for Si made Si 2p shifts about 10% larger than all-electron ΔSCF's in PySCF with bonds to F or Cl, and about 20% with bonds to O."], "lines": [{"line": "Ga 2p", "atom": "Ga2", "which": "the defect's own Ga", "neighbours_in_r²SCAN": "5 C at 1.95 to 2.47 Å", "against": "the line of Ga_Si(-1) in the same crystal", "shift_eV": {"r²SCAN": 1.52, "HSE06": 1.55, "PBEsol": 1.45}, "agreement_between_methods": "The three methods agree on the sign. They span 0.10 eV, or 7% of their mean size.", "parts_in_r²SCAN_eV": {"initial_state": 1.57, "screening": -0.05}, "alignment_and_images_included_in_r²SCAN_eV": 0.71, "reference_sites_in_r²SCAN": [{"neighbours": "4 C at 2.00 to 2.01 Å", "Bader_charge_e": 1.25}]}, {"line": "C 1s", "atom": "C1", "which": "part of the defect itself, on no site of C's own or sharing one", "neighbours_in_r²SCAN": "1 C at 1.25 Å, 1 Si at 1.80 Å and 1 Ga at 2.07 Å", "against": "the mean line of C's sites in the perfect crystal", "note": "With the hole the lowest empty level lies only 0.17 eV in r²SCAN and 0.14 eV in PBEsol above the highest filled one, at this k-point, and the far atoms feel only part of the charge that they do of a hole in the perfect crystal (59% in PBEsol). So some charge may have fallen towards that hole, or another final state may lie close by, and this shift is less sure.", "shift_eV": {"r²SCAN": 1.96, "HSE06": 2.33, "PBEsol": 1.74}, "agreement_between_methods": "The three methods agree on the sign. They span 0.59 eV, or 29% of their mean size.", "parts_in_r²SCAN_eV": {"initial_state": 2.44, "screening": -0.48}, "alignment_and_images_included_in_r²SCAN_eV": 0.36, "reference_sites_in_r²SCAN": [{"share": 0.5, "neighbours": "4 Si at 1.88 to 1.90 Å", "Bader_charge_e": -2.77, "shift_from_the_mean_eV": -0.03}, {"share": 0.5, "neighbours": "4 Si at 1.89 Å", "Bader_charge_e": -2.77, "shift_from_the_mean_eV": 0.03}]}, {"line": "Si 2p", "atom": "Si8", "which": "of the Si at and around the defect, the one with the largest initial-state shift, which is on or near a site of its own, 2.6 Å from the nearest part of the defect", "neighbours_in_r²SCAN": "4 C at 1.85 to 1.87 Å", "against": "the line of Si on the same kind of site in the perfect crystal", "shift_eV": {"r²SCAN": 0.82, "HSE06": 0.88, "PBEsol": 0.75}, "shift_from_the_mean_line_of_all_its_sites_eV": {"r²SCAN": 0.84, "HSE06": 0.9, "PBEsol": 0.78}, "agreement_between_methods": "The three methods agree on the sign. They span 0.13 eV, or 16% of their mean size.", "parts_in_r²SCAN_eV": {"initial_state": 0.84, "screening": -0.02}, "alignment_and_images_included_in_r²SCAN_eV": 0.35, "reference_sites_in_r²SCAN": [{"share": 0.5, "neighbours": "4 C at 1.88 to 1.89 Å", "Bader_charge_e": 2.77, "shift_from_the_mean_eV": -0.02}, {"is_this_atom's": true, "share": 0.5, "neighbours": "4 C at 1.89 to 1.90 Å", "Bader_charge_e": 2.76, "shift_from_the_mean_eV": 0.02}]}], "structure_in_r²SCAN": {"shape": "One Ga lies on a 4-fold site of Si, with 5 C at 1.95 to 2.47 Å. One C lies 0.67 Å from a 4-fold site of C, with 1 C at 1.25 Å, 1 Si at 1.80 Å and 1 Ga at 2.07 Å. Those two atoms are 2.07 Å apart. Of the host's other atoms, these have drawn apart: Si–C from 1.89 to 2.78 Å. The site of Si that holds Ga is of kind 2 of 2, which has 4 C at 1.89 to 1.90 Å in the perfect crystal. The site of C that holds C and C is of kind 2 of 2, which has 4 Si at 1.89 Å in the perfect crystal.", "largest_force_eV_per_Å": 0.03, "triplet_above_the_closed_shell_at_this_structure_and_k_point_eV": 1.96, "nearest_and_most_shifted_atoms": {"columns": "atom, x, y and z (Å from the defect's middle), and initial-state shift (eV; C 1s, Ga 2p and Si 2p) from its own site in the perfect crystal, or for one of the defect's own atoms from its reference", "rows": ["C1 -0.717 -0.411 -0.625 +2.44", "Ga2 0.718 0.411 0.626 +1.57", "C3 -1.403 -0.819 0.339 +1.93", "Si4 -0.977 -0.562 -2.397 +0.67", "C5 2.149 -0.675 -0.135 +0.14", "C6 0.493 2.194 -0.136 +0.14", "C7 0.479 0.272 2.567 +0.25", "Si8 -2.801 0.367 0.699 +0.84", "Si9 -1.078 -2.619 0.702 +0.82", "C10 0.563 -1.523 -2.689 +0.46", "C11 -1.036 1.251 -2.694 +0.44", "Si12 2.040 2.984 0.539 +0.18", "Si13 3.607 0.267 0.541 +0.18", "C14 -2.572 -1.486 -2.629 +0.60", "Si15 0.489 2.060 3.101 +0.18", "Si16 2.032 -0.613 3.102 +0.17", "C17 -2.579 2.043 -0.075 +0.64", "C18 0.484 -3.262 -0.073 +0.63"]}, "references": {"Ga_Si(-1)": "One Ga lies on a 4-fold site of Si, with 4 C at 2.00 to 2.01 Å. The site of Si that holds Ga is of kind 2 of 2, which has 4 C at 1.89 to 1.90 Å in the perfect crystal."}, "primitive_cell_Å": ["3.0779 0.0000 0.0000", "-1.5390 2.6655 0.0000", "0.0000 0.0000 10.0772"], "supercell_matrix": [[0, 4, 0], [2, -1, -1], [-5, -2, 0]], "nearest_image_Å": 12.3}, "run_times": ["r²SCAN relaxation in VASP, with core levels and a triplet's single point, 2 runs (160 to 161 atoms): 367 to 885 s each on 16 vCPUs (AMD EPYC).", "r²SCAN relaxation of the perfect cell in VASP, with core levels (160 atoms): 178 s on 16 vCPUs (AMD EPYC).", "r²SCAN single point in VASP, and its Bader charges in critic2, 3 runs (160 to 161 atoms): 258 to 429 s each on 16 vCPUs (AMD EPYC).", "r²SCAN single points without a core hole and with each, in VASP, from a semilocal warm-up, 4 runs (160 to 161 atoms): 264 to 994 s each on 16 vCPUs (AMD EPYC, Intel Xeon).", "HSE06 single point without a core hole, in VASP, from a semilocal warm-up, 3 runs (160 to 161 atoms): 517 to 788 s each on 16 vCPUs (AMD EPYC, Intel Xeon).", "HSE06 single point with a core hole, in VASP, from a semilocal warm-up, 8 runs (160 to 161 atoms): 405 to 941 s each on 16 vCPUs (AMD EPYC, Intel Xeon).", "PBEsol single points without a core hole and with each, in VASP, from a semilocal warm-up, 4 runs (160 to 161 atoms): 139 to 340 s each on 16 vCPUs (AMD EPYC).", "PBEsol single point without a core hole, in VASP, from a semilocal warm-up (160 atoms): 79 s on 16 vCPUs (AMD EPYC)."]}